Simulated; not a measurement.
{"formula": "RhGa", "space_group": "Pm-3m", "property": "relaxed structure and ground state", "method": {"name": "OFR2", "program": "VASP 6.6.1", "in_general": "The crystal is relaxed with density functional theory in VASP, a plane-wave PAW code, using OFR2, a meta-GGA functional that takes the density's Laplacian in place of the orbitals' kinetic energy, with spin. DFT starts from a learned potential's guess (PET-MAD or PET-OMat) where that lies near the starting structure, and from the starting structure too where the guess goes far. A few collinear magnetic orders are tried wherever a moment survives, and the relaxation keeps the starting symmetry unless such an order lowers it. All this is at 0 K, for perfectly ordered crystals, without zero-point energy, spin–orbit coupling, a Hubbard U or long-range dispersion forces. VASP gives the energies, forces and stresses, and our own optimiser moves the atoms and the cell, with the stress corrected for the finite cutoff. In our tests 14 of 17 magnets with up to four atoms gave a result, for 4 to 38 core-hours each, and most larger ones hadn't after three hours on 16 CPUs. Its stress missed its energy's slope by enough to move the volumes of elemental H, Mn and Fe by 4 to 5%, and its forces on Zr were noisy by up to 0.08 eV/Å. Two elements that it doesn't take here converged in it to energies that seem too low by over 0.1 eV per atom, and a compound could do the same.", "caveats": ["In our tests this functional took one or more elements, which it isn't run on, to energies that seem too low by over 0.1 eV per atom. A compound could do the same."]}, "structure": {"cell": {"a": 2.996}, "sites": [["Rh", "1a", 0, 0, 0], ["Ga", "1b", 0.5, 0.5, 0.5]], "relaxed_in": "OFR2", "starting_structure": "a measured one from the Crystallography Open Database", "before_relaxation": {"space_group": "Pm-3m", "cell": {"a": 3.003}, "sites": [["Rh", "1a", 0, 0, 0], ["Ga", "1b", 0.5, 0.5, 0.5]]}}, "values": {"volume_Å3_per_atom": 13.45, "density_g_per_cm3": 10.66, "formation_energy_eV_per_atom": -0.661, "band_gap_eV": 0.0, "magnetic_order": "none"}, "measured": ["Measured at an unlisted temperature: a = 3.003 Å (Schulz et al., Journal of Phase Equilibria, 1991; COD 1540930). The relaxed volume is 0.7% smaller."], "notes_on_the_results": {"notes": ["Relaxed RhGa: space group Pm-3m, 2 atoms in the primitive cell, 13.45 Å³ per atom, 10.66 g/cm³", "Neighbours: Rh has 8 Ga at 2.59 Å and 6 Rh at 3.00 Å. Ga has 8 Rh at 2.59 Å and 6 Ga at 3.00 Å.", "Formation energy: −0.661 eV per atom, from fcc Rh (space group Fm-3m) and α-Ga (space group Cmce).", "Magnetism: no moments. No lower state came from starting with parallel spins.", "Band gap (OFR2): none, so it is a metal. The density of states at the Fermi level, averaged over about 0.1 eV, is 0.32 per eV per atom."]}, "run_times": {"this_calculation": ["VASP, OFR2 single point, 3 runs (2 atoms, light settings): from 19 s (1,458 k-points) to 25 s (1,458 k-points, spin-polarised) on 4 vCPUs (Intel Xeon), summing to 66 s.", "The learned potential PET-OMat, finite-difference Hessian to precondition DFT's relaxation, 2 runs (2 atoms): 8 to 13 s each on 4 vCPUs (Intel Xeon).", "VASP, OFR2 relaxation, 2 runs (2 atoms, 3 steps): 66 s (4,000 k-points) and 82 s (13×13×13 k-mesh) on 4 vCPUs.", "VASP, OFR2 single point with band energies (2 atoms, 1,458 k-points, bands at 146 k-points): 45 s on 4 vCPUs (Intel Xeon).", "Together these used 19 vCPU-minutes."]}}